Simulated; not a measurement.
{"formula": "AgAlGeTe4", "space_group": "I-4", "property": "band gap under pressure", "method": {"name": "r²SCAN+rVV10, from cells of slightly less and more volume with the shape and atoms relaxed, at 0 K", "program": "dft", "known_error": "In our tests of r²SCAN on nine mostly stiff crystals without moments, the gap's dE/d ln V was on average 1.0 eV from the measured one and its dE/dP 7 meV per GPa, though a soft crystal's error per GPa can be many times that."}, "notes": ["The slopes leave out spin–orbit coupling, which can change them.", "The remaining notes are on the crystal's structure and ground state.", "r²SCAN+rVV10 puts Cu's and Ag's filled d levels too high, so such a compound's gap is typically 0.6 to 1.1 eV too narrow, and can close.", "With spin–orbit coupling a gap in r²SCAN+rVV10 is usually too narrow, so it needn't be nearer the real one than the gap without."], "structure": {"cell": {"a": 6.124, "c": 11.541}, "sites": [["Ag", "2a", 0, 0, 0], ["Al", "2c", 0, 0.5, 0.25], ["Ge", "2b", 0, 0, 0.5], ["Te", "8g", 0.2221, 0.2534, 0.6381]], "relaxed_in": "r²SCAN+rVV10", "starting_structure": "a calculated one, made by putting other elements into a structure from the Materials Project or the Crystallography Open Database and relaxing it with the learned potential PET-OMat"}, "values": {"gap_slope_with_pressure_meV_per_GPa": -98.3, "gap_slope_with_log_volume_eV": 3.33, "least_direct_gap_slope_with_log_volume_eV": -1.4, "hydrostatic_bulk_modulus_GPa": 33.9}, "ground_state": {"method": "r²SCAN+rVV10", "program": "dft", "energy_above_hull_meV_per_atom": 0, "band_gap_eV": 0.69, "band_gap_with_spin_orbit_eV": 0.46, "magnetic_order": "none"}, "notes_on_the_results": {"notes": ["With 2% less and more volume (steps of 0.02 in ln V), and the shape and atoms relaxed, the pressure changes by +0.71 and −0.65 GPa, which is a bulk modulus of 33.9 GPa. Each 1% of volume changes a by 0.38% and c by 0.24%.", "The r²SCAN+rVV10 gap changes by −68 meV when squeezed and by +65 meV when stretched, so dE/d ln V is 3.33 eV and dE/dP is −98.3 meV per GPa.", "The least direct gap changes by +27 meV when squeezed and by −29 meV when stretched, so its dE/d ln V is −1.40 eV and its dE/dP is 41.3 meV per GPa."]}, "run_times": {"this_property": ["r²SCAN+rVV10 relaxation in a fixed cell, 5 runs (7 atoms, 200 k-points): from 8 s (1 step) to 14 s (4 steps) on 16 vCPUs (AMD EPYC), summing to 51 s.", "r²SCAN+rVV10 single point with band energies, 3 runs (7 atoms, 5×5×5 k-mesh, bands at 44 k-points): 19 to 22 s each on 4 vCPUs (Intel Xeon), summing to 61 s.", "Together these used 18 vCPU-minutes."]}}